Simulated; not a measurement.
{"formula": "Ba2IrO5", "space_group": "Pnma", "property": "band gap and magnetic moments under pressure", "method": {"name": "r²SCAN, from cells of slightly less and more volume with the shape and atoms relaxed, at 0 K", "program": "dft", "known_error": "In our tests of r²SCAN on nine mostly stiff crystals without moments, the gap's dE/d ln V was on average 1.0 eV from the measured one and its dE/dP 7 meV per GPa, though a soft crystal's error per GPa can be many times that, and those tests say nothing of a magnet's slopes."}, "notes": ["The slopes leave out spin–orbit coupling, which can change them.", "The remaining notes are on the crystal's structure and ground state.", "With spin–orbit coupling a gap in r²SCAN is usually too narrow, so it needn't be nearer the real one than the gap without.", "The magnetic orders were compared without spin–orbit coupling, which is strong on Ir, and can change which is lowest.", "r²SCAN can choose the wrong magnetic order, or give one to a crystal that really has none."], "caution": "Some of these results are doubtful; see the notes after them.", "structure": {"cell": {"a": 7.348, "b": 5.684, "c": 11.553}, "sites": [["Ba", "4c", 0.0165, 0.25, 0.2128], ["Ba", "4c", 0.3358, 0.25, 0.9202], ["Ir", "4c", 0.3307, 0.25, 0.5637], ["O", "4a", 0, 0, 0], ["O", "4c", 0.2077, 0.25, 0.4127], ["O", "4c", 0.4752, 0.25, 0.6985], ["O", "8d", 0.1803, 0.0092, 0.6182]], "relaxed_in": "r²SCAN", "starting_structure": "a calculated one from the Alexandria database"}, "values": {"gap_slope_with_pressure_meV_per_GPa": -11.4, "gap_slope_with_log_volume_eV": 1.01, "least_direct_gap_slope_with_log_volume_eV": null, "log_moment_slope_with_log_volume": 0.24, "hydrostatic_bulk_modulus_GPa": 88.7}, "ground_state": {"method": "r²SCAN", "program": "dft", "energy_above_hull_meV_per_atom": 0, "band_gap_eV": 0.84, "band_gap_with_spin_orbit_eV": 0.63, "magnetic_order": "antiferromagnetic"}, "notes_on_the_results": {"notes": ["With 2% less and more volume (steps of 0.02 in ln V), and the shape and atoms relaxed, in the same magnetic order, the pressure changes by +1.89 and −1.65 GPa, which is a bulk modulus of 88.7 GPa. Each 1% of volume changes a by 0.44%, b by 0.24% and c by 0.32%.", "The r²SCAN gap changes by −21 meV when squeezed and by +20 meV when stretched, so dE/d ln V is 1.01 eV and dE/dP is −11.4 meV per GPa.", "The least direct gap changes by −19 meV when squeezed and by +5 meV when stretched. Those make no single slope. The squeezed side alone gives a dE/d ln V of 0.97 eV and the stretched side 0.27, and neither counts as a result.", "The integral of the spin density's size, which is 0.35 μB per atom, changes by −0.50% when squeezed and by +0.47% when stretched, so d ln m/d ln V is 0.24.", "The remaining notes are on the crystal's structure and ground state.", "The ground state's band edges weren't searched for again with spin–orbit coupling, so its gap with that may be too wide.", "Without a U, the gap in r²SCAN of a compound with moments on an open d shell can be several times too narrow."]}, "run_times": {"this_property": ["r²SCAN relaxation in a fixed cell, 6 runs (32 atoms, 80 k-points, spin-polarised): from 86 s (3 steps) to 2.6 min (6 steps) on 16 vCPUs (AMD EPYC), summing to 12 min.", "r²SCAN single point with band energies, 3 runs (32 atoms, 80 k-points, spin-polarised): from 53 s (bands at 29 k-points) to 1.7 min (bands at 33 k-points) on 16 vCPUs (AMD EPYC), summing to 3.8 min.", "Together these used 4.2 vCPU-hours."]}}